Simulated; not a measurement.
{"film": "amorphous InGaZnO₄", "defect": "one added H", "method": "Plane-wave PAW DFT in VASP 6.6.1, with the potentials In_d, Ga_d_GW, Zn, O and H, at 450 eV, in a periodic amorphous cell of about 72 metal atoms, made self-consistent at the one k-point (¼, ¼, ¼). Each run begins with a rough one in PBEsol, which in a charged cell gives a BRMIX warning, as it starts from neutral atoms. Every run is a single point at a structure that r²SCAN relaxed in our DFT code, in a cell that a learned potential had quenched. A defect's structure is a minimum from a search about one site. It needn't be the lowest there, nor its charge the stable one. The cell has one defect for about 100 O, and a uniform background cancels any charge. Its O are matched to the perfect film's by the least movement, which also names any vacant site, and a distance from the defect is from the nearest of that site and its H. r²SCAN and LAK are meta-GGAs, and HSE06 is a screened hybrid. A shift is a core electron's binding energy, as XPS sees it, less its element's mean in the perfect cell. An initial-state shift has no hole, and is that of the depth of r²SCAN's 1s level, for the metals too. A shift with the hole comes from the cost in total energy of taking an electron from one atom's O 1s, In 3d, Ga 2p or Zn 2p shell and out of the cell, while the valence electrons relax, without spin, and the atoms and the other core electrons are held. That cost less the 1s level's depth is set against its mean over eight O, or two atoms of that metal, drawn at random from the perfect cell, and the difference is added to the initial-state shift. A defect's cell is aligned with the perfect one on the levels of the half of the atoms that lie furthest from the defect. The atoms described are any hydroxyl's O, the nearest metal to any H on metal and, where electrons are trapped, the nearby metal or pair of metals whose spheres gain most s electrons in r²SCAN. Beside an H, those must also match the metals that hold the electrons in our DFT code. If that leaves no O or no metal, the most changed one is added, which is that within 4 Å whose 1s level the defect moves most, up or down. In, Ga and Zn count as bonded to O within 2.65, 2.35 and 2.5 Å, and to H within 2.45, 2.2 and 2.25, and H to O within 1.3.", "film's_making": "The film is modelled by 8 cubic, periodic and stoichiometric cells of 168 atoms, with no surface and no hydrogen of their own. A learned potential cooled each from a melt, at 10 K/ps from 1,900 to 700 K, at no pressure. r²SCAN relaxed the cells to zero pressure, though a cube keeps a shear stress of about 1 GPa, and aged them: it put a vacancy (neutral, and +2) or a proton at each O, or a hydride beside each metal atom, relaxed, undid that and relaxed again, and kept any form that was over 0.04 eV lower with no O–O or metal–metal bond. A wider search can still find lower ones. A sputtered or ALD film isn't made so, and its structure may differ.", "known_errors": "An initial-state shift can have the wrong sign beside a defect: in our first 450 or so defects, r²SCAN's hole added 0.4 to 1.0 eV at a hydroxyl, and took 0.3 to 1.0 eV from a metal with trapped electrons, 0.2 ± 0.1 from a hydride's metal and 0.1 ± 0.2 from an O beside a vacancy. Beside a charged defect that was alone, with no free carriers, the shifts would be roughly 0.2 eV higher for each positive charge and lower for each negative one, which can be 100% of them, and that isn't added. The few drawn atoms leave the zero of the shifts with a hole unsure by about 0.04 eV, or 8% of a shift of 0.5 eV. In five defects' cells, a cutoff of 600 eV or four k-points moved r²SCAN's shifts by at most 0.01 eV, or 2% of their mean size. Between gases, such shifts were within about 5% of those of PySCF with all electrons, though each metal had only two or three gases. No larger cell was tried, and no second code has repeated a film.", "lab_check": "Against hydroxyls' measured O 1s shifts in eight crystalline hydroxides and oxyhydroxides, r²SCAN's were 14% (0.16 eV) off on average, mostly too small, which passes our bar of 25%. LAK's and HSE06's were 12% off. In amorphous InGaZnO₄, ZnGa₂O₄ and ZnAl₂O₄, seven separations of O 1s from a metal's line, less the same in that metal's own oxide, were 92% (0.23 eV) off in r²SCAN, which misses that bar, though the sources themselves scatter by 0.1 to 0.3 eV. The shifts of metal–metal bonds in GaSe and InSe had the right sign and were 33% too small, but are too few for a test. No shift at a vacancy or a hydride was checked.", "series": "XPS shifts: added H atoms in amorphous InGaZnO₄", "cell": {"name": "cell 4, site 92", "atoms_with_no_defect": "In24 Ga24 Zn24 O96", "side_Å": 12.96, "film's_density_g/cm³": 5.84}, "charge": "+1", "hydrogen_is": "a hydroxyl", "atoms_within_4_Å_of_the_defect_or_described_below,_by_their_numbers_in_this_cell,_xyz_in_Å": "H 168: 0.00 0.00 0.00; O 87: 0.86 -0.03 0.45; In 9: 0.83 1.85 1.55; In 16: 1.15 -2.22 0.71; O 88: -0.29 2.74 0.00; O 92: -0.93 -2.42 0.99; O 131: 1.36 -1.98 -1.40; In 2: 2.38 -0.05 -1.56; O 117: 0.48 0.61 -2.75; O 97: -1.17 1.84 2.37; O 105: -1.81 -1.55 -2.20; O 151: -2.86 1.54 -0.31; O 156: 2.33 1.96 -1.17; Ga 37: -1.91 2.56 0.87; In 1: 0.41 2.66 -1.95; In 8: 0.05 -1.46 -3.07; Zn 64: -2.44 -1.82 2.03; In 23: -2.13 -2.96 -0.75; O 149: 2.47 -1.87 2.33; O 89: 3.95 -0.39 -0.21", "atoms": [{"line": "O 1s of atom 87", "is": "a hydroxyl's O", "neighbours_(and_how_many_O_each_metal_has)": "In at 2.18 Å (5 O), In at 2.23 Å (6 O), In at 2.52 Å (6 O); H at 0.970 Å", "from_the_defect_Å": 0.97, "in_the_perfect_film": "In at 2.05 Å (5 O), In at 2.06 Å (5 O), In at 2.19 Å (6 O)", "moved_from_there_Å": 0.3, "initial-state_shift_in_r²SCAN_eV": 1.15, "of_which_the_change_from_the_perfect_film_eV": 1.87, "shift_with_the_hole_eV": {"r²SCAN": 1.85, "LAK": 2.0, "HSE06": 1.88}}, {"line": "In 3d of atom 9", "is": "the most changed metal within 4 Å", "neighbours": "O at 2.06, 2.09, 2.11, 2.17 and 2.18 Å; nearest metal Ga at 2.91 Å", "from_the_defect_Å": 2.55, "in_the_perfect_film": "O at 2.05, 2.08, 2.14, 2.14 and 2.21 Å; nearest metal Ga at 2.93 Å", "moved_from_there_Å": 0.2, "initial-state_shift_in_r²SCAN_eV": 0.01, "of_which_the_change_from_the_perfect_film_eV": 0.42, "shift_with_the_hole_eV": {"r²SCAN": 0.09, "LAK": 0.09, "HSE06": 0.11}}], "other_atoms_within_4_Å": {"columns": "the atom (and its neighbours), its distance from the defect in Å, its initial-state shift in r²SCAN, and the change in that from the perfect film, in eV", "rows": ["In 16 (6 O, was 5 O) 2.60 0.67 0.41", "O 88 (In2Ga) 2.75 -0.22 0.14", "O 92 (In3Zn) 2.77 0.33 0.05", "O 131 (In3Ga) 2.78 0.52 0.27", "In 2 (6 O) 2.85 -0.01 0.35", "O 117 (In3Ga) 2.86 -0.38 0.18", "O 97 (InGaZn) 3.22 0.17 0.17", "O 105 (In3) 3.24 -0.34 0.09", "O 151 (Ga2Zn) 3.26 0.48 0.05", "O 156 (In2Ga) 3.26 -0.15 0.19", "Ga 37 (4 O) 3.31 0.18 0.11", "In 1 (6 O) 3.33 0.07 0.10", "In 8 (5 O) 3.41 0.20 0.10", "Zn 64 (4 O) 3.66 0.06 0.03", "In 23 (6 O) 3.73 -0.02 0.01", "O 149 (In2Zn2) 3.88 0.78 0.19", "O 89 (InZn2) 3.98 -0.32 0.24"]}, "initial-state_shifts_in_r²SCAN_of_the_cell's_95_O_other_than_a_hydroxyl's": {"mean_change_from_the_perfect_film_of_the_10_within_4_Å_eV": 0.16, "greatest_eV": {"here": 1.17, "at_the_same_sites_in_the_perfect_film": 1.13}, "number_over_+0.8_eV": {"here": 1, "at_the_same_sites_in_the_perfect_film": 1}}, "rough_addition_to_the_shifts_beside_the_defect_if_it_were_alone,_with_no_background_or_free_carriers,_as_a_point_charge_in_the_film's_calculated_static_permittivity_eV": 0.2, "mean_seconds_for_one_hole_on_16_vCPUs,_with_the_last_two_starting_from_r²SCAN's_orbitals": {"the start in PBEsol": 400, "r²SCAN": 504, "LAK": 652, "HSE06": 2660}, "run_times": ["r²SCAN ground state, with core levels and field gradients, in VASP, 2 runs (168 to 169 atoms): 1,427 to 1,881 s each on 16 vCPUs (AMD EPYC, Intel Xeon).", "single points with a core hole in r²SCAN, then LAK, then HSE06, in VASP, 2 runs (169 atoms): 2,837 to 5,600 s each on 16 vCPUs (AMD EPYC, Intel Xeon).", "LAK ground state, with core levels and field gradients, in VASP (169 atoms): 1,141 s on 16 vCPUs (AMD EPYC).", "HSE06 ground state, with core levels and field gradients, in VASP (169 atoms): 2,666 s on 16 vCPUs (AMD EPYC)."]}